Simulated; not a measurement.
{"fragment": "Ni(cyclo[CCHCHCHCH])", "formula": "NiC5H4", "covered_by": "I*, 3 in the cell, or 3.2 a nm²", "face": "NiAl(110)", "about": "Part of a network of reactions for the thermal atomic layer deposition of NiAl on itself. The slab was cut from the crystal at rev-vdW-DF2's lattice (a = 2.881 Å), and is 6.2 Å thick, with its lowest 50% of atoms held and Al and Ni outermost. In rev-vdW-DF2 it had the lowest surface energy of 8 endings of 5 low-index faces that aren't polar, each in its smallest cell, at chemical potentials midway between those of the film's equilibria with its two neighbouring solids. In rev-vdW-DF2's tests of this slab with Cl, CO and an adatom, a finer k-mesh than the energies' moved an energy of adsorption by up to 0.02 eV (1.2%), a wider cell (where the site was the same) by 0.01 eV (1.1%), and more held layers by 0.04 eV (2.9%), where the percentages are of those energies' mean size.", "method": "Plane-wave PAW DFT in our DFT code. rev-vdW-DF2 made the structures and vibrations, from starts that learned potentials proposed, and r²SCAN+rVV10, optB88-vdW and RPBE are single points on those structures. optB88-vdW is close kin to rev-vdW-DF2, so their agreement shows little. RPBE has no dispersion, so it binds large fragments too weakly, to the slab and to each other. A star marks what is adsorbed. Energies are electronic, with no zero-point energy unless they say so. PET-MAD ran with D3 dispersion. The slab is Al32Ni32, with its lowest 32 atoms held, in a cell of 0.94 nm² by 22.5 Å, with a dipole correction. Its k-mesh is 2×2 shifted for structures and 3×3 for energies, which are extrapolated from a Gaussian smearing of 0.2 eV. Each energy had a search for lower electronic states. rev-vdW-DF2's also tested for a magnet, and the other methods have spin only where it found one. In a bond or a structure the slab's atoms are marked (s) and the layer's (l), and z is from the slab's highest atom under the layer alone. Atoms count as bonded within 1.22 times the sum of their covalent radii plus 0.1 Å, and hollows of different stacking aren't told apart. Wavenumbers are with the slab held still, so by the reduced mass the stretch of a bond to one of its atoms is too low, by up to about half where that atom is much the lighter. The layer is held still too, so the stretch of a heavy atom's bond to one of its light atoms can be several times too low. The layer's copies are spectators, and whatever the equation names is added to them. Every structure has that same count, which stay whole on the slab but are arranged anew, and its energy is taken against the layer alone, as its own search arranged it, which needn't be the lowest way. What is added can squeeze the spectators into the rest of a small cell, which can cost more than on a wide face at this coverage. Only a metal atom that is added, bare or in a complex, may bond to spectators, and not if one of its ligands is their like. Any other bond to one counts as another species, and so as another step. Whether such a layer would form, or last at a process's temperature, isn't tested here.", "the_layer_alone_in_rev-vdW-DF2": {"copies_by_their_bonds": {"I to 2 Al and 2 Ni": 3}}, "known_errors": ["Against 9 binding energies of H, O and small molecules on Ru, Rh and Ir, derived from measurements, the mean absolute error was 0.33 eV (29% of the mean size) in rev-vdW-DF2, 0.49 (43%) in r²SCAN+rVV10, 0.33 (29%) in optB88-vdW and 0.29 (25%) in RPBE. In rev-vdW-DF2, all of them were too strong. RPBE's error is mostly that of NH₃ and two alkanes, which it binds too weakly or not at all. In rev-vdW-DF2, 7 differences between them of over 0.2 eV (0.61 on average) were 25% off, and 100% had the right sign. So rev-vdW-DF2 missed our pass mark (0.2 eV and 25%, with differences under 50% off and 85% right in sign). Trends between faces are barely tested. No measured case had a halogen, a precursor or a large ligand, or was on Mo or a compound.", "In all 26 whole reactions that were checked against tabulated enthalpies (of metal halides, carbonyls and RuO₄), all four methods put the way from the gaseous precursor to the film too far uphill, by a mean 1.6 to 1.9 eV a molecule (47% to 57% of the mean size). Their spread doesn't show this error, and how it's shared among the steps is unknown.", "That check is of clean faces. Among spectators only two values were checked, water's binding among O on Ru and CO's barrier to burning among O on Rh (with 0.44 of a layer, against the measured 0.5), and the mean absolute error was 0.18 eV (20% of the mean size) in rev-vdW-DF2, 0.33 (37%) in r²SCAN+rVV10, 0.18 (21%) in optB88-vdW and 0.27 (30%) in RPBE. These are too few for a pass.", "A lower arrangement may exist. A fragment that is no step's reactant has seldom had such a start.", "Of 161 random states and tops on covered faces, a search twice as long from another seed found one lower by over 0.1 eV for 29 (18%), by 1.12 eV at most, and only a higher one for 25. It found one for 1 of the 2 that had none.", "In 14 random cases with no spin in the narrower cells, VASP's r²SCAN+rVV10 gave the saddles' heights over their two ends within 0.008 eV of this program's on average (1.0% of their mean size), and 0.04 eV at worst."], "search": "The learned potential PET-MAD relaxed 56 starts, and then 32 changes to the lowest. Some were set aside, as it bonded to a spectator (3 starts). Another learned potential relaxed the lowest again. DFT relaxed 5 of the proposed structures.", "reaction": "Ni(solid) + 5 CH4(g) → Ni(cyclo[CCHCHCHCH])* + 8 H2(g)", "its_energy_eV": {"covered": {"rev-vdW-DF2": 6.06, "r²SCAN+rVV10": 6.82, "optB88-vdW": 6.06, "RPBE": 7.91, "range": "1.85 eV, 28% of their mean size (0.76 eV without RPBE)", "signs": "agree"}, "clean": {"rev-vdW-DF2": 6.31, "r²SCAN+rVV10": 7.14, "optB88-vdW": 6.27, "RPBE": 7.61}}, "rise_from_the_clean_face_eV": {"rev-vdW-DF2": -0.26, "r²SCAN+rVV10": -0.31, "optB88-vdW": -0.2, "RPBE": 0.3, "range": "0.61 eV, 228% of their mean size (0.11 eV without RPBE)", "signs": "differ, but only by RPBE's"}, "in_rev-vdW-DF2": {"bonded": "Ni to 2 Al and 1 Ni; C to 1 Al and 1 Ni; C to 1 Ni (×3); C to 1 Al; Ni to a spectator's I", "bonded_on_the_clean_face": "Ni to 2 Al and 2 Ni; C to 1 Al", "bonds_to_the_slab_Å": {"Ni1–Al(s)": [2.36, 2.39], "Ni1–Ni(s)": [2.59], "C2–Ni(s)": [2.3], "C2–Al(s)": [2.32], "C3–Ni(s)": [2.13], "C5–Ni(s)": [2.27], "C7–Al(s)": [2.16], "C9–Ni(s)": [2.15]}, "own_bonds_Å": {"Ni1–C2": 1.88, "C2–C3": 1.48, "C3–C5": 1.42, "C5–C7": 1.45, "C2–C9": 1.44, "C7–C9": 1.47}, "bader_charge_e": -1.51, "bader_charges_e": {"Ni1": -0.33, "C2": -0.45, "C3": -0.2, "C5": -0.14, "C7": -0.42, "C9": -0.15}, "work_function_eV": {"the_layer_alone": 4.39, "with_it": 4.24}, "wavenumbers_cm-1": "106 130 152 187 210 237 289 302 336 559 574 691 757 782 793 833 883 948 973 1017 1041 1119 1231 1254 1325 1335 3058 3063 3083 3097", "to_the_nearest_spectators_Å": ["Ni1–I(l) 2.45", "H4–I(l) 2.99", "H10–I(l) 3.74"], "structure_Å": "Ni1 0.00 0.00 1.77; C2 -1.87 0.10 1.84; C3 -2.87 -0.99 1.91; H4 -2.60 -1.99 2.26; C5 -4.16 -0.43 2.09; H6 -5.02 -0.99 2.47; C7 -4.05 1.02 2.14; H8 -4.73 1.63 2.74; C9 -2.63 1.33 1.99; H10 -2.19 2.26 2.34; Al(s) -1.15 -1.05 -0.04; Al(s) 0.43 1.36 -0.11; Ni(s) 1.33 -1.07 -0.18; Ni(s) -2.03 1.35 -0.08; Ni(s) -3.74 -1.13 -0.03; Al(s) -4.57 1.35 0.07; I(l) 2.31 0.49 2.42; I(l) -1.15 -4.61 2.13; I(l) 0.65 4.68 2.13"}, "notes": ["Ni(cyclo[CCHCHCHCH])* is bound differently on the clean face (Ni to 2 Al and 2 Ni; C to 1 Al), so the two faces' values are of unlike states."], "doubts": ["Some of these results are doubtful; see the notes after them."], "notes_on_the_results": {"doubts": ["Ni(cyclo[CCHCHCHCH])* has a ring that lies on the surface, and holds its Ni by only one carbon, so it's well on the way to splitting."]}, "run_times": ["a search for a fragment's layers with the learned potential PET-MAD (74 atoms): 964 s on 16 vCPUs (AMD EPYC).", "anneals by molecular dynamics, and relaxations with a learned potential, and not DFT (67 atoms): 43 s on one shared H100.", "relaxations with a learned potential, and not DFT, 2 runs (67 to 77 atoms): 1 s each on one shared H100.", "rev-vdW-DF2 relaxation of a slab in our DFT code, 9 runs (67 to 77 atoms): 32 to 602 s each on 16 vCPUs (AMD EPYC, Intel Xeon).", "rev-vdW-DF2 single point on a slab in our DFT code, with a search for lower electronic states, 3 runs (67 to 77 atoms): 24 to 242 s each on 16 vCPUs (AMD EPYC, Intel Xeon).", "a search for a fragment's poses with the learned potential PET-MAD (74 atoms): 202 s on 16 vCPUs (AMD EPYC).", "a search for a fragment's poses among spectators with the learned potential PET-MAD (77 atoms): 154 s on 16 vCPUs (AMD EPYC).", "r²SCAN+rVV10 single point on a slab in our DFT code, with a search for lower electronic states, 2 runs (67 to 77 atoms): 126 to 255 s each on 16 vCPUs (AMD EPYC, Intel Xeon).", "optB88-vdW single point on a slab in our DFT code, with a search for lower electronic states, 2 runs (67 to 77 atoms): 41 to 46 s each on 16 vCPUs (AMD EPYC).", "RPBE single point on a slab in our DFT code, with a search for lower electronic states, 2 runs (67 to 77 atoms): 35 to 54 s each on 16 vCPUs (AMD EPYC, Intel Xeon).", "rev-vdW-DF2 force constants of an adsorbate by finite differences in our DFT code, 2 runs (77 atoms): 348 to 611 s each on 16 vCPUs (AMD EPYC, Intel Xeon)."]}